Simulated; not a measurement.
{"formula": "Ba3Rh2RuO9", "space_group": "R3m", "property": "Mössbauer parameters", "of": {"nucleus": "99Ru"}, "method": {"name": "r²SCAN", "program": "dft", "known_error": "In our tests its isomer shifts missed 11 measured ones by 0.06 mm/s on average, of a range of 1.9."}, "notes": ["The parameters are for atoms at rest. Velocities are for the γ ray of 89.4 keV. The coupling is eQVzz, for the excited level's tabulated quadrupole moment Q of +231 mb (Stone, IAEA, INDC(NDS)-0833, 2021).", "The hyperfine field rests on the calculated magnetic order, leaves out its orbital and dipolar parts, which can be as large, and isn't given as a value. In our tests on two oxides, with parallel spins, it was 0.9 and 2.9 times the measured one.", "The isomer shift is against Ru metal, from the density at the nucleus by a straight line that is fitted to the measured shifts of 11 sites. Four of those are complex ions, which we calculated in salts of our own choice. We haven't compared this nucleus's calculated couplings with measured ones.", "The gradients are those of the magnetic state, whose order, uneven filling of the orbitals or slight distortion can give a site a gradient or an asymmetry that the structure's symmetry forbids.", "The gradient at Ru depends on how its open d shell is filled, which spin–orbit coupling, left out here, can change. In our tests on four salts of Fe with nearly degenerate d orbitals, the splittings were mostly 1.6 to 3 times too large.", "The remaining notes are on the crystal's structure and ground state.", "r²SCAN can choose the wrong magnetic order, or give one to a crystal that really has none."], "caution": "The crystal's structure or ground state is in some doubt; see the notes after the results.", "values": {"sites": {"Ru": {"isomer_shift_mm_per_s": -0.06, "quadrupole_coupling_mm_per_s": 0.24, "Vzz_1e21_V_per_m2": 3.11, "asymmetry": 0, "Vzz_axis": "along c", "contact_hyperfine_field_T": null}}}, "structure": {"cell": {"a": 5.762, "c": 21.682}, "sites": [["Ba", "3a", 0, 0, 0], ["Ba", "3a", 0, 0, 0.2146], ["Ba", "3a", 0, 0, 0.4362], ["Rh", "3a", 0, 0, 0.7189], ["Rh", "3a", 0, 0, 0.835], ["Ru", "3a", 0, 0, 0.6018], ["O", "9b", 0.1567, 0.8433, 0.7776], ["O", "9b", 0.1636, 0.8364, 0.5535], ["O", "9b", 0.1779, 0.8221, 0.3258]], "relaxed_in": "r²SCAN", "starting_structure": "a guess, made by putting other elements into another crystal's structure, and relaxing or resizing it with learned potentials"}, "ground_state": {"method": "r²SCAN", "program": "dft", "energy_above_hull_meV_per_atom": 0, "magnetic_order": "ferromagnetic", "kind_of_order_is_decided_in_this_method": false}, "notes_on_the_results": {"notes": ["At Ru the calculation gives a contact hyperfine field of −39.8 T, counted as positive along the crystal's net spin moment.", "By Löwdin's projections, Ru's d orbitals hold 6.10 electrons, and dxy + dx²−y² − (dxz + dyz)/2 − dz² is +0.04, with z along the axis of Vzz. These counts move charge from anions to cations, so they compare only between sites with like neighbours, and to about 0.03 electron. A positive imbalance makes Vzz more positive, but uneven p orbitals, which aren't counted, often outweigh it.", "The remaining notes are on the crystal's structure and ground state.", "The magnetic order is undecided, since the lowest states are too close to rank with confidence.", "The Ru ions lie on a symmetry axis and, by a rough count from the net moment, may have their d level partly filled, and no run started from a Jahn–Teller distortion that alternates from ion to ion. So r²SCAN could have missed a gap that needs such a distortion, or an order of the orbitals or charges.", "Without a U, the gap in r²SCAN of a compound with moments on an open d shell can be several times too narrow.", "The ground state leaves out spin–orbit coupling, which is strong on Ru, and can change or remove the moments, and with them the order and any gap."]}, "run_times": {"this_property": ["r²SCAN single point with electric field gradients, 2 runs (15 atoms, spin-polarised): 37 s (500 k-points) and 68 s (1,323 k-points) on 16 vCPUs (AMD EPYC).", "r²SCAN single point (15 atoms, 500 k-points, spin-polarised): 38 s on 16 vCPUs (AMD EPYC).", "Together these used 38 vCPU-minutes."]}}